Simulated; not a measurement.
{"formula": "Cs3Pt2O4", "space_group": "Cmcm", "property": "relaxed structure and formation energy", "method": {"name": "r²SCAN", "program": "dft", "known_error": "On oxides and halides in our tests, it missed measured formation enthalpies by 0.07 eV per atom and volumes by 1% on average. Its competing phases and elements may have used any of our builds. Put on one zero, their energies agreed within 0.13 meV per atom in nine of ten, but about one magnetic run in fifty ended in another state."}, "notes": ["A learned potential took the relaxation's first steps, and DFT finished it. No distortion of lower symmetry was looked for, except any that an order of spins or orbitals brings, so the crystal may be unstable against one.", "The values with spin–orbit coupling rest on a further run, with no atom moved and the spins started along c. All the others leave it out.", "The hull is built from a list of measured and predicted phases of these elements, in the same method. Most of those were relaxed by a learned potential and then loosely by DFT, which in a few left the potential's cell as it was.", "In our tests the cohesive energies of 22 transition metals missed by 0.4 eV per atom on average, and a compound carries its elements' errors in proportion.", "A label such as Cs1 counts that element's sites, in the structure's order.", "The formation energy is relative to bcc Cs, fcc Pt and O₂ molecules.", "Our list of phases has no other structure of this formula, so none was compared.", "Its gap is called direct or indirect in the zone of the magnetic cell, which is twice as large as the crystal's primitive cell and folds its bands.", "Its band edges weren't searched for again with spin–orbit coupling, so its gap with that may be too wide. Its two gaps alone don't show whether spin–orbit coupling has inverted the bands.", "With spin–orbit coupling a gap in r²SCAN is usually too narrow, unless the bands are inverted, so it needn't be nearer the real one than the gap without.", "r²SCAN can choose the wrong magnetic order, or give one to a crystal that really has none."], "caution": "Some of these results are doubtful; see the notes after them.", "structure": {"cell": {"a": 6.433, "b": 10.45, "c": 11.791}, "sites": [["Cs", "4c", 0, 0.2838, 0.25], ["Cs", "8f", 0, 0.3492, 0.5765], ["Pt", "4a", 0, 0, 0], ["Pt", "4c", 0, 0.9313, 0.25], ["O", "16h", 0.1958, 0.0718, 0.616]], "relaxed_in": "r²SCAN", "before_relaxation": {"source": "a guess, made by putting other elements into another crystal's structure, and relaxing or resizing it with learned potentials", "space_group": "Cmcm", "cell": {"a": 6.539, "b": 10.151, "c": 11.897}, "sites": [["Cs", "4c", 0, 0.2831, 0.25], ["Cs", "8f", 0, 0.3445, 0.5743], ["Pt", "4a", 0, 0, 0], ["Pt", "4c", 0, 0.9354, 0.25], ["O", "16h", 0.1934, 0.0652, 0.6184]]}}, "values": {"formation_energy_eV_per_atom": -1.188, "energy_above_hull_meV_per_atom": 0, "cohesive_energy_eV_per_atom": 3.94, "band_gap_eV": 0.29, "gap_is_direct": false, "least_direct_gap_eV": 0.33, "density_g_per_cm3": 7.15, "volume_Å3_per_atom": 22.02, "magnetic_order": "antiferromagnetic", "kind_of_order_is_decided_in_this_method": true, "net_moment_μB_per_formula_unit": 0.0, "formation_energy_with_spin_orbit_eV_per_atom": -1.193, "band_gap_with_spin_orbit_eV": 0.19, "dimensions_of_bonding": 3, "is_polar": false, "nearest_neighbours_Å": {"Pt–O": 2.0, "Cs–O": 2.93}, "neighbours": {"Cs1": "4 O at 2.93 Å [CsO₄, all to one side, with angles of 65, 84 and 118°]", "Cs2": "6 O (2 at 3.08, 2 at 3.11 and 2 at 3.19 Å)", "Pt1": "4 O at 2.00 Å [PtO₄ square, angles 78 to 102°]", "Pt2": "4 O at 2.02 Å [PtO₄ square, angles 77 to 103°]", "O": "2 Pt at 2.00 and 2.02 Å (98° apart) and 4 Cs at 2.93 to 3.19 Å"}, "shortest_distances_of_other_pairs_Å": {"Pt–Pt": 3.03, "Cs–Pt": 3.57, "Cs–Cs": 3.63}, "lowest_mixture_of_other_formulas": [{"formula": "Cs4Pt3O6", "space_group": "C2/m", "share_of_atoms": 0.722, "formation_energy_eV_per_atom": -1.165, "structure_is_by_analogy": true}, {"formula": "Cs2PtO2", "space_group": "I4/mmm", "share_of_atoms": 0.278, "formation_energy_eV_per_atom": -1.176, "structure_is_by_analogy": true}], "energy_above_that_mixture_meV_per_atom": -20}, "notes_on_the_results": {"notes": ["Through its 4 O, each Pt shares edges with 2 Pt. That count leaves out Cs.", "The relaxed crystal is itself among the listed phases, one built by analogy with a form of K₃Pt₂O₄.", "In r²SCAN, a gap as narrow as this crystal's is often half the real one, or less."]}, "run_times": {"relaxation_and_ground_state": ["The learned potential PET-MAD, first guess at the structure, which DFT may not use (18 atoms): 14 s on 4 vCPUs (AMD EPYC).", "r²SCAN single point, 2 runs (18 atoms): 12 s (120 k-points, light settings) and 26 s (24 k-points, spin-polarised) on 4 vCPUs.", "r²SCAN single point, 14 runs (spin-polarised): from 13 s (18 atoms, 144 k-points, light settings) to 82 s (36 atoms, 128 k-points) on 16 vCPUs, summing to 6.7 min.", "r²SCAN relaxation (18 atoms, 108 k-points, spin-polarised, 10 steps): 44 s on 16 vCPUs (Intel Xeon).", "r²SCAN single point with band energies, 3 runs (36 atoms, spin-polarised): from 43 s (16 k-points, bands at 14 k-points) to 2.7 min (128 k-points, bands at 71 k-points) on 16 vCPUs (Intel Xeon), summing to 5.1 min.", "r²SCAN+SOC single point with band energies (36 atoms, 16 k-points, bands at 14 k-points): 55 s on 16 vCPUs (AMD EPYC).", "Together these used 3.7 vCPU-hours."]}}